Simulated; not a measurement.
{"formula": "Mg3Pt4Al7", "space_group": "C2/m", "property": "optical response and colour of a metal", "method": {"name": "r²SCAN", "program": "dft", "known_error": "In our tests on 21 metals, its reflectance near 633 nm missed the measured one by 4 percentage points in the median, but by 19 to 28 in copper, TiN and AuAl₂, and in an earlier test by 38 in VN."}, "notes": ["The spectrum is that of independent particles, without local fields or spin–orbit coupling. The free electrons' damping isn't calculated, but taken as 0.1 eV. The transitions between bands are smeared by 0.1 eV, and their lifetimes, which would smooth peaks and dips, are left out.", "A reflectance is a flat surface's at normal incidence, and the colour is that of its mirror reflection in daylight. They and ε are means over polarisations. The film is free-standing and has that mean ε, and the sunlight is AM1.5G. The sphere is far smaller than the wavelength, and a value for a range is a mean over photon energy.", "The lowest plasmon is taken as the first energy at which ε₁ rises through zero with an ε₂ under 2, or under 5 if that zero is sharp. The strongest peak of energy loss can lie far higher. Over 8 eV ε₁ often grazes zero, so the plasmon can be many eV wide, and another zero could have counted. Its energy hasn't been tested against measurement."], "values": {"unscreened_plasma_energy_of_free_electrons_eV": 4.79, "least_unscreened_plasma_energy_over_polarisations_eV": 3.78, "polarisation_of_plasmon_and_onset": "in the direction in which the crystal conducts best", "lowest_plasmon_eV": 17.12, "interband_onset_eV": null, "reflectance_percent": {"450 nm": 65, "550 nm": 68, "633 nm": 70, "650 nm": 70}, "permittivity_at_633_nm": {"ε1": -15, "ε2": 21}, "interband_ε2": {"0.5 eV": 120, "0.75 eV": 78, "1 eV": 48, "1.25 eV": 36, "1.5 eV": 29, "2 eV": 20, "3 eV": 9.1, "5 eV": 5.9}, "plasmonic_quality_−ε1/ε2_at_633_nm": 0.7, "colour_CIELAB": {"L*": 86, "a*": 0, "b*": 3, "C*": 3}, "sunlight_absorbed_by_an_opaque_piece_percent": 28, "daylight_through_a_10_nm_film_percent": 22, "width_of_hyperbolic_range_eV": 0.0, "absorption_of_a_small_sphere_in_water_um2_per_um3": {"400 to 700 nm": 17, "700 to 1350 nm": 3.2}, "mean_interband_ε2_from_800_to_2500_nm": 57}, "structure": {"cell": {"a": 14.537, "b": 4.109, "c": 9.291, "beta": 121.21}, "sites": [["Mg", "2a", 0, 0, 0], ["Mg", "4i", 0.3124, 0, 0.3054], ["Pt", "4i", 0.1114, 0, 0.8209], ["Pt", "4i", 0.3275, 0, 0.7227], ["Al", "2c", 0, 0, 0.5], ["Al", "4i", 0.1626, 0, 0.4218], ["Al", "4i", 0.3165, 0, 0.9825], ["Al", "4i", 0.4921, 0, 0.7077]], "relaxed_in": "r²SCAN", "starting_structure": "a calculated one from the Alexandria database"}, "ground_state": {"method": "r²SCAN", "program": "dft", "energy_above_hull_meV_per_atom": 103, "magnetic_order": "none"}, "notes_on_the_results": {"notes": ["The free electrons' plasma energy is 4.79 eV (6.0 along b, 4.4 at 48° from a and 3.8 at 17° from c). The plasmon is given for light polarised in the direction in which the crystal conducts best. With the transitions between bands, the lowest plasmon lies at 17.12 eV, where that polarisation's ε₁ rises through zero and ε₂, with the free electrons' part, is 0.65.", "For light polarised in the direction in which the crystal conducts best, the ε₂ of the transitions between bands is already over 1 at 0.3 eV, the lowest energy that is looked at, so no onset is given. A clear window, in which it stays under 1 just above the plasmon, is looked for only where the plasmon lies under 5 eV.", "At 633 nm, depending on the polarisation, the reflectance runs from 67 to 73%, a contrast of 6 points.", "The absorption of a small sphere of it in water has no strong, clear peak between 0.5 and 5 eV, but rises to 90 μm² per μm³ by 5 eV. The sphere's plasmon needs ε₁ near −3.5 and a small ε₂."]}, "run_times": {"this_property": ["r²SCAN single point with independent-particle optics (14 atoms, 288 k-points, 155 bands, k·p interpolation between the k-points): 56 s on 16 vCPUs (AMD EPYC)."]}}